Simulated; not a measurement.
{"material": "ZrO2 with Ca on 3.12% of the cation sites and Nb on 6.25% of the cation sites, stress-free", "series": ["Fluorite oxides with 1 Ca on cation sites and 2 Nb on cation sites, in a cell of 32 formula units, stress-free: the host changes", "ZrO2 with 1 X on cation sites and 2 Nb on cation sites, in a cell of 32 formula units, stress-free: the element X changes", "ZrO2 with n Ca on cation sites and 2n Nb on cation sites, in a cell of 32 formula units, stress-free: the number n changes"], "method": "Plane-wave PAW DFT in our DFT code, with static nuclei, in a neutral periodic cell of 32 formula units, Zr29Nb2CaO64. Structures were searched with the learned potential PET-MAD, which also proposed the steps, and relaxed on r²SCAN+rVV10's forces at the k-point (¼, ¼, ¼). Values in r²SCAN, PBEsol and LDA are each relaxed again in that functional, on its own lattice, and HSE06's are single points on the r²SCAN+rVV10 structures. Energies, gaps and charges are taken on four k-points that include Γ, after a search for lower electronic states, which also tries spin in the main method, and in the others if the gap is narrow. A gap is between the last filled and the first empty level there, a defect's included. The smooth cutoff is centred at 570 eV, or 510 eV in HSE06. The cell's edges are free and its angles held, but for the monoclinic phase's own. The polar phase's long axis is a, its polar and spacer layers alternate along b, and its polar axis is c. Space groups are those of the pure oxides. Each phase was tested for a plateau by relaxing its atoms further, towards 0.001 eV/Å, and then its cell if they moved, and any fall of over 0.5 meV per formula unit was kept. The cations are in one fixed quasi-random arrangement. Coordinations are Hoppe's effective ones, with their weighted bond lengths. The search for the tetragonal phase leans against forms in which Hf and Zr lose their eighth bond, and of two searches for a sevenfold phase, one that keeps it whole is preferred to one that half collapses. Two cells' levels are lined up by the mean electrostatic potential at their O atoms. There is no vibrational, surface or interface energy.", "known_errors": ["The checks against measurements give mean differences, for r²SCAN+rVV10 unless another method is named. Our marks were set beforehand. A value's is in brackets, and changes between compositions or stresses have to be within 50% of their size, with 80% going the right way.", "The polar phase's lattice constants, against measured ones of HfO2 with Ce, Y or Zr and of ZrO2: 0.6% off on 16 values (mark 1%). This met our marks.", "The HSE06 gap, against a film of Hf0.5Zr0.5O2: 6% too high on 1 value (mark 10%). This met our marks.", "The tetragonal phase's energy over the monoclinic's at 0 K, against the heats of that change in hot HfO2 and ZrO2: 28% too high on 2 values (mark 30%); the change is 98% off. This missed our marks.", "Whether the dopants with which one lab found a high remanent polarisation (Y, La, Sr, Ba, Nd, Sm and Er) favour polar over monoclinic HfO2, at 6.25%, more than those with a low one (Al, Ga, In, Mg, Co and Ni): 42 of 42 pairs go the right way. This met our marks. The order within either group wasn't tested.", "Which way HfO2's phases move with more Y, Sr, Ba, Mg or Ce, against experiment: 5 of 6 go the right way. This met our marks. The wrong one is Mg's.", "Other dopants weren't checked, nor the effects of vacancies or strain.", "VASP's r²SCAN+rVV10 differs by 6% on 23 energies (of 36 meV per formula unit on average).", "In undoped crystals, on 33 energies (of 47 meV per formula unit on average), the differences from the RPA are 6% for r²SCAN+rVV10, 33% for r²SCAN, 13% for PBEsol, 35% for LDA and 50% for HSE06.", "A doped cell's stress-free phases are searched twice, the second time harder. So a lower form may remain.", "Another quasi-random arrangement of the dopants changed 84 energies between phases by 24% on average, and 28 meV per formula unit at most."], "energy_over_the_polar_phase_meV_per_formula_unit": {"monoclinic (P2₁/c)": {"r²SCAN+rVV10": -31.3, "r²SCAN": -46.6, "PBEsol": -49.4, "LDA": -36.9, "HSE06": -57.7, "methods_agree_on_the_sign": "yes"}, "antipolar orthorhombic (Pbca)": {"r²SCAN+rVV10": -14.1, "r²SCAN": -9.9, "PBEsol": -11.5, "LDA": -13.7, "HSE06": -7.3, "methods_agree_on_the_sign": "yes"}, "tetragonal (P4₂/nmc)": {"r²SCAN+rVV10": 16.2, "r²SCAN": 19.2, "PBEsol": 9.3, "LDA": -4.2, "HSE06": 19.6, "methods_agree_on_the_sign": "no"}}, "lowest_of_these": {"r²SCAN+rVV10": "monoclinic", "r²SCAN": "monoclinic", "PBEsol": "monoclinic", "LDA": "monoclinic", "HSE06": "monoclinic"}, "r²SCAN+rVV10_over_the_polar_phase_in_two_other_quasi_random_arrangements_searched_once_meV_per_formula_unit": [{"monoclinic": -32.0, "antipolar": -13.4, "tetragonal": 8.1}, {"monoclinic": -33.9, "antipolar": -11.6, "tetragonal": 14.2}], "changes": {"from": "ZrO2, stress-free", "the monoclinic (P2₁/c) phase's energy over the polar phase's, in meV per formula unit": {"r²SCAN+rVV10": 2.9, "r²SCAN": 3.8, "PBEsol": 3.3, "LDA": 2.6, "HSE06": 5.0, "methods_agree_on_the_sign": "yes"}, "the antipolar orthorhombic (Pbca) phase's energy over the polar phase's, in meV per formula unit": {"r²SCAN+rVV10": -0.3, "r²SCAN": 0.1, "PBEsol": -0.3, "LDA": -0.5, "HSE06": 0.1, "methods_agree_on_the_sign": "too close to tell"}, "the tetragonal (P4₂/nmc) phase's energy over the polar phase's, in meV per formula unit": {"r²SCAN+rVV10": -10.6, "r²SCAN": -11.2, "PBEsol": -16.7, "LDA": -14.3, "HSE06": -12.1, "methods_agree_on_the_sign": "yes"}, "the polar phase's gap, in eV": {"r²SCAN+rVV10": -0.84, "r²SCAN": -0.83, "PBEsol": -0.73, "LDA": -0.75, "HSE06": -0.87, "methods_agree_on_the_sign": "yes"}, "the polar phase's last filled and first empty levels, in eV": {"HSE06": [0.05, -0.81]}}, "phases": {"polar orthorhombic (Pca2₁)": {"search": "PET-MAD relaxed 51 starts, of which 51 kept this phase, and r²SCAN+rVV10 refined 2.", "r²SCAN+rVV10": {"a_b_c_A": [5.271, 5.056, 5.083], "volume_per_cation_site_A3": 33.87, "by_element": {"Nb": {"coordination": 6.5, "bond_A": 2.046, "bader_charge_e": 2.88}, "Zr": {"coordination": 6.7, "bond_A": 2.144, "bader_charge_e": 2.69}, "Ca": {"coordination": 6.8, "bond_A": 2.302, "bader_charge_e": 1.58}, "O": {"coordination": 3.3, "bond_A": 2.137, "bader_charge_e": -1.33}}, "mean_anion_shifts_from_fluorite_A": {"tetragonal_along_a": 0.359, "polar_along_c": 0.288, "antipolar_along_c": 0.282}, "rms_shift_from_the_pure_phase_A": 0.07}, "r²SCAN": {"a_b_c_A": [5.288, 5.068, 5.098]}, "PBEsol": {"a_b_c_A": [5.257, 5.046, 5.071]}, "LDA": {"a_b_c_A": [5.212, 5.011, 5.03]}, "gap_eV": {"r²SCAN+rVV10": 3.56, "r²SCAN": 3.57, "PBEsol": 3.14, "LDA": 3.15, "HSE06": 4.65}}, "monoclinic (P2₁/c)": {"search": "PET-MAD relaxed 51 starts, of which 51 kept this phase, and r²SCAN+rVV10 refined 2.", "r²SCAN+rVV10": {"a_b_c_A": [5.282, 5.122, 5.231], "angles_deg": [90.0, 90.0, 99.1], "volume_per_cation_site_A3": 34.93, "by_element": {"Nb": {"coordination": 6.6, "bond_A": 2.048, "bader_charge_e": 2.88}, "Zr": {"coordination": 6.7, "bond_A": 2.14, "bader_charge_e": 2.68}, "Ca": {"coordination": 6.8, "bond_A": 2.293, "bader_charge_e": 1.58}, "O": {"coordination": 3.4, "bond_A": 2.136, "bader_charge_e": -1.33}}}, "r²SCAN": {"a_b_c_A": [5.327, 5.149, 5.223], "angles_deg": [90.0, 90.0, 99.4]}, "PBEsol": {"a_b_c_A": [5.292, 5.124, 5.208], "angles_deg": [90.0, 90.0, 99.6]}, "LDA": {"a_b_c_A": [5.233, 5.08, 5.18], "angles_deg": [90.0, 90.0, 99.5]}, "gap_eV": {"r²SCAN+rVV10": 3.56, "r²SCAN": 3.51, "PBEsol": 3.09, "LDA": 3.14, "HSE06": 4.63}, "last_filled_and_first_empty_levels'_shifts_from_the_polar_phase_eV": {"HSE06": [-0.03, -0.05]}}, "antipolar orthorhombic (Pbca)": {"search": "PET-MAD relaxed 51 starts, of which 51 kept this phase, and r²SCAN+rVV10 refined 2.", "r²SCAN+rVV10": {"a_b_c_A": [5.257, 5.028, 5.084], "volume_per_cation_site_A3": 33.59, "by_element": {"Nb": {"coordination": 6.6, "bond_A": 2.049, "bader_charge_e": 2.88}, "Zr": {"coordination": 6.8, "bond_A": 2.148, "bader_charge_e": 2.69}, "Ca": {"coordination": 6.8, "bond_A": 2.305, "bader_charge_e": 1.58}, "O": {"coordination": 3.4, "bond_A": 2.14, "bader_charge_e": -1.33}}}, "r²SCAN": {"a_b_c_A": [5.267, 5.041, 5.099]}, "PBEsol": {"a_b_c_A": [5.246, 5.018, 5.072]}, "LDA": {"a_b_c_A": [5.208, 4.982, 5.03]}, "gap_eV": {"r²SCAN+rVV10": 3.61, "r²SCAN": 3.6, "PBEsol": 3.18, "LDA": 3.21, "HSE06": 4.7}, "last_filled_and_first_empty_levels'_shifts_from_the_polar_phase_eV": {"HSE06": [-0.09, -0.03]}}, "tetragonal (P4₂/nmc)": {"search": "PET-MAD relaxed 51 starts, of which 51 kept this phase, and r²SCAN+rVV10 refined 2.", "r²SCAN+rVV10": {"a_b_c_A": [5.192, 5.093, 5.08], "volume_per_cation_site_A3": 33.59, "by_element": {"Nb": {"coordination": 4.4, "bond_A": 1.924, "bader_charge_e": 2.84}, "Zr": {"coordination": 6.8, "bond_A": 2.157, "bader_charge_e": 2.7}, "Ca": {"coordination": 7.7, "bond_A": 2.34, "bader_charge_e": 1.59}, "O": {"coordination": 3.3, "bond_A": 2.143, "bader_charge_e": -1.34}}, "rms_shift_from_the_pure_phase_A": 0.12, "share_of_Hf_and_Zr_with_eight_bonds_of_those_that_vacancies_allow": 1}, "r²SCAN": {"a_b_c_A": [5.227, 5.101, 5.09]}, "PBEsol": {"a_b_c_A": [5.076, 5.172, 5.076]}, "LDA": {"a_b_c_A": [5.041, 5.098, 5.041]}, "gap_eV": {"r²SCAN+rVV10": 3.88, "r²SCAN": 3.87, "PBEsol": 3.45, "LDA": 3.44, "HSE06": 4.99}, "last_filled_and_first_empty_levels'_shifts_from_the_polar_phase_eV": {"HSE06": [-0.16, 0.19]}}, "non-polar orthorhombic (Pbcn)": {"search": "PET-MAD relaxed 51 starts, of which 50 kept this phase, and r²SCAN+rVV10 refined 2.", "not_found": "In r²SCAN+rVV10 it relaxed to a structure nearer to the tetragonal phase. It ended 0.12 Å rms from the pure tetragonal phase, with 0 atoms over 0.7 Å from its sites, and 8% of the way to the polar phase. That end lies at +16.2 meV per formula unit from the polar phase."}}, "r²SCAN+rVV10_structure_of_the_polar_phase": {"cell_A": [[10.542, 0.0, 0.0], [0.0, 10.113, 0.0], [0.0, 0.0, 10.166]], "fractional_positions": {"Nb": "0.0167 0.0078 0.0011; 0.5151 0.5120 0.4966", "Zr": "0.0152 0.0094 0.5002; 0.9857 0.2422 0.2484; 0.9817 0.2434 0.7518; 0.0165 0.5092 0.0013; 0.0171 0.5097 0.4992; 0.9866 0.7389 0.2484; 0.9868 0.7399 0.7478; 0.2361 0.0096 0.2512; 0.2346 0.0067 0.7520; 0.2674 0.2438 0.0038; 0.2632 0.2426 0.5043; 0.2329 0.5069 0.7493; 0.2636 0.7380 0.0035; 0.2654 0.7406 0.4969; 0.5152 0.0069 0.9975; 0.5147 0.0110 0.4999; 0.4850 0.2393 0.2449; 0.4842 0.2433 0.7497; 0.5138 0.5096 0.0008; 0.4842 0.7422 0.2505; 0.4830 0.7414 0.7500; 0.7348 0.0068 0.2502; 0.7339 0.0085 0.7490; 0.7644 0.2420 0.9983; 0.7651 0.2417 0.4987; 0.7359 0.5060 0.2500; 0.7339 0.5101 0.7494; 0.7629 0.7412 0.0033; 0.7673 0.7429 0.4998", "Ca": "0.2372 0.5065 0.2526", "O": "0.1342 0.1393 0.1233; 0.1156 0.1461 0.3765; 0.1338 0.1450 0.6298; 0.1068 0.1360 0.8803; 0.0591 0.4029 0.1709; 0.1801 0.4086 0.4517; 0.0603 0.4134 0.6874; 0.1823 0.4078 0.9284; 0.1227 0.6543 0.1194; 0.1140 0.6512 0.3808; 0.1347 0.6453 0.6268; 0.1162 0.6451 0.8737; 0.0618 0.9157 0.1749; 0.1831 0.9124 0.4309; 0.0660 0.9103 0.6818; 0.1802 0.9135 0.9378; 0.3861 0.0955 0.1254; 0.3672 0.1137 0.3758; 0.3839 0.1048 0.6269; 0.3638 0.1081 0.8755; 0.3234 0.3254 0.1754; 0.4374 0.3527 0.4367; 0.3146 0.3366 0.6861; 0.4358 0.3407 0.9292; 0.3910 0.6162 0.1201; 0.3806 0.6075 0.3851; 0.3880 0.6015 0.6236; 0.3639 0.6053 0.8738; 0.3122 0.8379 0.1860; 0.4307 0.8464 0.4285; 0.3144 0.8380 0.6804; 0.4295 0.8425 0.9268; 0.6346 0.1420 0.1246; 0.6167 0.1459 0.3761; 0.6333 0.1452 0.6254; 0.6160 0.1434 0.8745; 0.5668 0.4105 0.1806; 0.6786 0.4153 0.4367; 0.5618 0.4145 0.6732; 0.6827 0.4099 0.9269; 0.6369 0.6430 0.1276; 0.6150 0.6405 0.3782; 0.6321 0.6433 0.6228; 0.6140 0.6445 0.8758; 0.5681 0.9074 0.1772; 0.6813 0.9086 0.4284; 0.5664 0.9094 0.6796; 0.6843 0.9080 0.9287; 0.8893 0.1019 0.1200; 0.8651 0.1054 0.3743; 0.8825 0.1079 0.6250; 0.8667 0.1022 0.8775; 0.8108 0.3335 0.1823; 0.9288 0.3431 0.4275; 0.8125 0.3400 0.6809; 0.9288 0.3413 0.9286; 0.8808 0.6024 0.1260; 0.8655 0.6082 0.3748; 0.8835 0.6066 0.6256; 0.8649 0.6139 0.8756; 0.8164 0.8388 0.1817; 0.9324 0.8432 0.4312; 0.8171 0.8402 0.6816; 0.9383 0.8514 0.9365"}}, "run_times": ["one phase's search with PET-MAD, and its r²SCAN+rVV10 relaxations in our DFT code, 20 runs (96 atoms): 133 to 484 s each on 8 vCPUs (AMD EPYC, AMD EPYC 9755, Intel Xeon).", "tighter r²SCAN+rVV10 relaxations of the phases in our DFT code, 12 runs (96 atoms): 43 to 86 s each on 8 vCPUs (AMD EPYC 9755).", "r²SCAN+rVV10 single points in our DFT code, with a search for lower electronic states and Bader charges (96 atoms): 1,821 s on 8 vCPUs (AMD EPYC 9755).", "the phases, bands and saddle relaxed again in r²SCAN, in our DFT code, with steps from PET-MAD (96 atoms): 1,824 s on 8 vCPUs (AMD EPYC 9755).", "tighter r²SCAN relaxations of the phases in our DFT code (96 atoms): 182 s on 8 vCPUs (AMD EPYC 9755).", "r²SCAN single points in our DFT code, with a search for lower electronic states (96 atoms): 675 s on 8 vCPUs (AMD EPYC 9755).", "the phases, bands and saddle relaxed again in PBEsol, in our DFT code, with steps from PET-MAD (96 atoms): 1,977 s on 8 vCPUs (AMD EPYC 9755).", "tighter PBEsol relaxations of the phases in our DFT code (96 atoms): 126 s on 8 vCPUs (AMD EPYC 9755).", "PBEsol single points in our DFT code, with a search for lower electronic states (96 atoms): 205 s on 8 vCPUs (AMD EPYC 9755).", "the phases, bands and saddle relaxed again in LDA, in our DFT code, with steps from PET-MAD (96 atoms): 2,629 s on 8 vCPUs (AMD EPYC 9755).", "tighter LDA relaxations of the phases in our DFT code (96 atoms): 135 s on 8 vCPUs (AMD EPYC 9755).", "LDA single points in our DFT code, with a search for lower electronic states (96 atoms): 184 s on 8 vCPUs (AMD EPYC 9755).", "HSE06 single points in our DFT code, with a search for lower electronic states, 2 runs (96 atoms): 55 to 62 s each on one H100.", "r²SCAN+rVV10 single points in our DFT code, with a search for lower electronic states, 3 runs (96 atoms): 137 to 225 s each on 8 vCPUs (AMD EPYC 9755)."]}